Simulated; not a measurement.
{"formula": "Na2S", "space_group": "Fm-3m", "property": "relaxed structure and ground state", "method": {"name": "r²SCAN+rVV10", "program": "dft", "in_general": "The crystal is relaxed with density functional theory in a plane-wave PAW code, using r²SCAN+rVV10, with spin. That is r²SCAN, a meta-GGA functional, with the nonlocal rVV10 term for dispersion forces. DFT starts from a learned potential's guess (PET-MAD or PET-OMat) where that lies near the starting structure, and from the starting structure too where the guess goes far. A few collinear magnetic orders are tried wherever a moment survives, and the relaxation keeps the starting symmetry unless such an order lowers it. All this is at 0 K, for perfectly ordered crystals, without zero-point energy, spin–orbit coupling or a Hubbard U."}, "structure": {"cell": {"a": 6.484}, "sites": [["Na", "8c", 0.25, 0.25, 0.25], ["S", "4a", 0, 0, 0]], "relaxed_in": "r²SCAN+rVV10", "starting_structure": "a measured one from the Crystallography Open Database", "before_relaxation": {"space_group": "Fm-3m", "cell": {"a": 6.547}, "sites": [["Na", "8c", 0.25, 0.25, 0.25], ["S", "4a", 0, 0, 0]]}}, "values": {"volume_Å3_per_atom": 22.72, "density_g_per_cm3": 1.9, "formation_energy_eV_per_atom": -1.271, "cohesive_energy_eV_per_atom": 3.05, "band_gap_eV": 3.06, "least_direct_gap_eV": 3.06, "magnetic_order": "none"}, "measured": ["Measured at an unlisted temperature: a = 6.547 Å (Bonneau et al., Inorganic Chemistry 31, 2127, 1992; COD 4344366). The relaxed volume is 2.9% smaller."], "notes_on_the_results": {"notes": ["Relaxed Na₂S: space group Fm-3m, 3 atoms in the primitive cell, 22.72 Å³ per atom, 1.90 g/cm³", "Neighbours: Na has 4 S at 2.81 Å [NaS₄ tetrahedron]. S has 8 Na at 2.81 Å [SNa₈ cube]. The shortest Na–Na distance is 3.24 Å.", "Formation energy: −1.271 eV per atom, from bcc Na (space group Im-3m) and orthorhombic S₈ (space group Fddd).", "Cohesive energy: 3.05 eV per atom, from free atoms. The elements' own are Na 1.13, S 3.08. The calculated values leave out spin–orbit coupling.", "Magnetism: no moments survive from a start with parallel spins.", "Band gap (r²SCAN+rVV10): 3.06 eV, direct, at Γ."]}, "run_times": {"this_calculation": ["r²SCAN+rVV10 single point, 2 runs (3 atoms): 2 s (8×8×8 k-mesh) and 4 s (5×5×5 k-mesh, spin-polarised) on 4 vCPUs (AMD EPYC).", "r²SCAN+rVV10 relaxation (3 atoms, 5×5×5 k-mesh, 4 steps): 4 s on 4 vCPUs (AMD EPYC).", "r²SCAN+rVV10 single point with band energies, 2 runs (3 atoms, 5×5×5 k-mesh): 2 s (bands at 9 k-points) and 3 s (bands at 47 k-points) on 4 vCPUs.", "Together these used 60 vCPU-seconds."]}}